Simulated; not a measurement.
{"formula": "InI", "space_group": "Cmcm", "property": "relaxed structure and ground state", "method": {"name": "AM05", "program": "VASP 6.6.1", "in_general": "The crystal is relaxed with density functional theory in VASP, a plane-wave PAW code, using AM05, a GGA functional, with spin. DFT starts from a learned potential's guess (PET-MAD or PET-OMat) where that lies near the starting structure, and from the starting structure too where the guess goes far. A few collinear magnetic orders are tried wherever a moment survives, and the relaxation keeps the starting symmetry unless such an order lowers it. All this is at 0 K, for perfectly ordered crystals, without zero-point energy, spin–orbit coupling, a Hubbard U or long-range dispersion forces. VASP gives the energies, forces and stresses, and our own optimiser moves the atoms and the cell, with the stress corrected for the finite cutoff.", "caveats": ["Spin–orbit coupling, which is left out, may narrow this gap. In our tests on 207 iodides, pooled over methods from PBE and r²SCAN to hybrids and G₀W₀, it took 0.2 eV off the gap in the median, and up to 0.5."]}, "structure": {"cell": {"a": 4.789, "b": 12.615, "c": 4.773}, "sites": [["In", "4c", 0, 0.1003, 0.25], ["I", "4c", 0, 0.3554, 0.25]], "relaxed_in": "AM05", "starting_structure": "a measured one from the Crystallography Open Database", "before_relaxation": {"space_group": "Cmcm", "cell": {"a": 4.763, "b": 12.781, "c": 4.909}, "sites": [["In", "4c", 0, 0.1014, 0.25], ["I", "4c", 0, 0.3557, 0.25]]}}, "values": {"volume_Å3_per_atom": 36.04, "density_g_per_cm3": 5.57, "formation_energy_eV_per_atom": -0.405, "band_gap_eV": 1.11, "least_direct_gap_eV": 1.11, "magnetic_order": "none"}, "measured": ["Measured at an unlisted temperature: a = 4.763 Å, b = 12.781 Å and c = 4.909 Å (Meyer and Staffel, Zeitschrift für anorganische und allgemeine Chemie 574, 114, 1989; COD 1541230). The relaxed volume is 3.5% smaller. In the measured cell, the relaxed fractional coordinates put every atom within 0.02 Å of its measured place."], "notes_on_the_results": {"notes": ["Relaxed InI: space group Cmcm, 4 atoms in the primitive cell, 36.04 Å³ per atom, 5.57 g/cm³", "Neighbours: In has 5 I (1 at 3.22 and 4 at 3.43 Å) and 2 In at 3.48 Å [2 more I at 3.91 Å]. I has 5 In (1 at 3.22 and 4 at 3.43 Å).", "Formation energy: −0.405 eV per atom, from tetragonal In (space group I4/mmm) and solid I₂ (space group Cmce).", "Magnetism: no moments survive from a start with parallel spins.", "Band gap (AM05): 1.11 eV, direct, at a point near k = (0, 1, 0.32). The valence bands are as high at a point near k = (0.41, 1, 0), to within 0.01 eV. Spin–orbit coupling, which is left out, may narrow this gap. In our tests on 207 iodides, pooled over methods from PBE and r²SCAN to hybrids and G₀W₀, it took 0.2 eV off the gap in the median, and up to 0.5. Here k is in the reciprocal axes of the conventional cell."]}, "run_times": {"this_calculation": ["VASP, AM05 single point (4 atoms, 36 k-points, spin-polarised, light settings): 18 s on 16 vCPUs (AMD EPYC).", "The learned potential PET-OMat, finite-difference Hessian to precondition DFT's relaxation, 2 runs (4 atoms): 8 s each on 4 vCPUs.", "VASP, AM05 relaxation, 2 runs (4 atoms): 83 s (36 k-points, 5 steps) and 83 s (144 k-points, 4 steps) on 16 vCPUs.", "VASP, AM05 single point with band energies (4 atoms, 75 k-points, bands at 142 k-points): 48 s on 16 vCPUs (AMD EPYC).", "Together these used 63 vCPU-minutes."]}}